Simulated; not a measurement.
{"series": "dissociative adsorption, as the face changes (reaction: SiHCl₃(g) → SiHCl₂* + Cl*; crystal: Ge; cover of the other sites: H)", "what_changes": "the face", "about": "These values are gathered from the members' own records, and the series may have further members that aren't given here. A pair of members is compared in the methods that have both. The methods disagree on it if two put it in opposite orders, each by more than any stated margin, and it's otherwise too close to tell if one is within that margin. Signs are counted likewise. A percentage is null where the mean size is within the margin. Agreement between methods doesn't show that they're right.", "quantities": [{"quantity": "the barrier from the lowest earlier minimum on the surface to the saddle, in eV", "methods_and_checks": ["Plane-wave PAW DFT on slabs in the DFT code, with no zero-point terms. A learned potential proposed the structures, r²SCAN+rVV10 converged them, and any other method is a single point on those. This sort of step missed our check against measurements. Against 3 measured activation energies of hydrides' and HCl's sticking on Si(001) and Ge(001), with zero-point terms added and the lowest of our mechanisms for each, r²SCAN+rVV10 was off by 0.33 eV on average (98% of their mean size), and too low in each. On the same structures the error was 0.26 eV (77%) in HSE06-D3(BJ), 0.21 eV (62%) in rev-vdW-DF2, 0.19 eV (57%) in RPBE. An apparent activation energy of sticking is only a rough measure of the saddle's energy from the gas. RPBE has no dispersion term, so can put a state that dispersion binds, as it does a large adsorbed molecule, far too high. The methods' agreement is therefore also counted without it. A value “on a cluster” is a hybrid's on the slab, corrected to the named method on a cluster that is cut from it, and so isn't independent of that hybrid's."], "members": [{"member": "(001)-2×1, at the two atoms of one dimer (bare Ge and bare Ge)", "r²SCAN+rVV10": 0.35, "HSE06-D3(BJ)": 0.35, "rev-vdW-DF2": 0.43, "RPBE": 0.52, "ωB97M-V on a cluster": 0.47}, {"member": "(110), at two bonded surface atoms (bare Ge and bare Ge)", "r²SCAN+rVV10": 0.46, "HSE06-D3(BJ)": 0.48, "rev-vdW-DF2": 0.55, "RPBE": 0.7, "ωB97M-V on a cluster": 0.55}], "agreement": {"margin": 0.03, "all methods but RPBE and ωB97M-V on a cluster": {"on_each_member's_sign": {"agree": 2, "disagree": 0}, "on_each_pair's_order": {"agree": 1, "disagree": 0}}, "all methods": {"on_each_member's_sign": {"agree": 2, "disagree": 0}, "on_each_pair's_order": {"agree": 1, "disagree": 0}}, "HSE06-D3(BJ) against r²SCAN+rVV10": {"on_each_member's_sign": {"agree": 2, "disagree": 0}, "on_each_pair's_order": {"agree": 1, "disagree": 0}, "mean_difference": 0.01, "mean_absolute_difference_as_percent_of_the_mean_size": 2.5, "mean_absolute_difference_in_changes_between_members_as_percent_of_their_mean_size": 18.2}, "rev-vdW-DF2 against r²SCAN+rVV10": {"on_each_member's_sign": {"agree": 2, "disagree": 0}, "on_each_pair's_order": {"agree": 1, "disagree": 0}, "mean_difference": 0.085, "mean_absolute_difference_as_percent_of_the_mean_size": 21.0, "mean_absolute_difference_in_changes_between_members_as_percent_of_their_mean_size": 9.1}, "RPBE against r²SCAN+rVV10": {"on_each_member's_sign": {"agree": 2, "disagree": 0}, "on_each_pair's_order": {"agree": 1, "disagree": 0}, "mean_difference": 0.205, "mean_absolute_difference_as_percent_of_the_mean_size": 50.6, "mean_absolute_difference_in_changes_between_members_as_percent_of_their_mean_size": 63.6}, "ωB97M-V on a cluster against r²SCAN+rVV10": {"on_each_member's_sign": {"agree": 2, "disagree": 0}, "on_each_pair's_order": {"agree": 1, "disagree": 0}, "mean_difference": 0.105, "mean_absolute_difference_as_percent_of_the_mean_size": 25.9, "mean_absolute_difference_in_changes_between_members_as_percent_of_their_mean_size": 27.3}}}, {"quantity": "the largest rise on the whole way from the reactants to the products, any desorption included, in eV", "methods_and_checks": ["Plane-wave PAW DFT on slabs in the DFT code, with no zero-point terms. A learned potential proposed the structures, r²SCAN+rVV10 converged them, and any other method is a single point on those. This sort of step missed our check against measurements. Against 3 measured activation energies of hydrides' and HCl's sticking on Si(001) and Ge(001), with zero-point terms added and the lowest of our mechanisms for each, r²SCAN+rVV10 was off by 0.33 eV on average (98% of their mean size), and too low in each. On the same structures the error was 0.26 eV (77%) in HSE06-D3(BJ), 0.21 eV (62%) in rev-vdW-DF2, 0.19 eV (57%) in RPBE. An apparent activation energy of sticking is only a rough measure of the saddle's energy from the gas. RPBE has no dispersion term, so can put a state that dispersion binds, as it does a large adsorbed molecule, far too high. The methods' agreement is therefore also counted without it. A value “on a cluster” is a hybrid's on the slab, corrected to the named method on a cluster that is cut from it, and so isn't independent of that hybrid's."], "members": [{"member": "(001)-2×1, at the two atoms of one dimer (bare Ge and bare Ge)", "r²SCAN+rVV10": 0.35, "HSE06-D3(BJ)": 0.35, "rev-vdW-DF2": 0.43, "RPBE": 0.66, "ωB97M-V on a cluster": 0.47}, {"member": "(110), at two bonded surface atoms (bare Ge and bare Ge)", "r²SCAN+rVV10": 0.46, "HSE06-D3(BJ)": 0.48, "rev-vdW-DF2": 0.55, "RPBE": 0.94, "ωB97M-V on a cluster": 0.55}], "agreement": {"margin": 0.03, "all methods but RPBE and ωB97M-V on a cluster": {"on_each_member's_sign": {"agree": 2, "disagree": 0}, "on_each_pair's_order": {"agree": 1, "disagree": 0}}, "all methods": {"on_each_member's_sign": {"agree": 2, "disagree": 0}, "on_each_pair's_order": {"agree": 1, "disagree": 0}}, "HSE06-D3(BJ) against r²SCAN+rVV10": {"on_each_member's_sign": {"agree": 2, "disagree": 0}, "on_each_pair's_order": {"agree": 1, "disagree": 0}, "mean_difference": 0.01, "mean_absolute_difference_as_percent_of_the_mean_size": 2.5, "mean_absolute_difference_in_changes_between_members_as_percent_of_their_mean_size": 18.2}, "rev-vdW-DF2 against r²SCAN+rVV10": {"on_each_member's_sign": {"agree": 2, "disagree": 0}, "on_each_pair's_order": {"agree": 1, "disagree": 0}, "mean_difference": 0.085, "mean_absolute_difference_as_percent_of_the_mean_size": 21.0, "mean_absolute_difference_in_changes_between_members_as_percent_of_their_mean_size": 9.1}, "RPBE against r²SCAN+rVV10": {"on_each_member's_sign": {"agree": 2, "disagree": 0}, "on_each_pair's_order": {"agree": 1, "disagree": 0}, "mean_difference": 0.395, "mean_absolute_difference_as_percent_of_the_mean_size": 97.5, "mean_absolute_difference_in_changes_between_members_as_percent_of_their_mean_size": 154.5}, "ωB97M-V on a cluster against r²SCAN+rVV10": {"on_each_member's_sign": {"agree": 2, "disagree": 0}, "on_each_pair's_order": {"agree": 1, "disagree": 0}, "mean_difference": 0.105, "mean_absolute_difference_as_percent_of_the_mean_size": 25.9, "mean_absolute_difference_in_changes_between_members_as_percent_of_their_mean_size": 27.3}}}, {"quantity": "the saddle's energy from the gas, in eV", "methods_and_checks": ["Plane-wave PAW DFT on slabs in the DFT code, with no zero-point terms. A learned potential proposed the structures, r²SCAN+rVV10 converged them, and any other method is a single point on those. This sort of step missed our check against measurements. Against 3 measured activation energies of hydrides' and HCl's sticking on Si(001) and Ge(001), with zero-point terms added and the lowest of our mechanisms for each, r²SCAN+rVV10 was off by 0.33 eV on average (98% of their mean size), and too low in each. On the same structures the error was 0.26 eV (77%) in HSE06-D3(BJ), 0.21 eV (62%) in rev-vdW-DF2, 0.19 eV (57%) in RPBE. An apparent activation energy of sticking is only a rough measure of the saddle's energy from the gas. RPBE has no dispersion term, so can put a state that dispersion binds, as it does a large adsorbed molecule, far too high. The methods' agreement is therefore also counted without it. A value “on a cluster” is a hybrid's on the slab, corrected to the named method on a cluster that is cut from it, and so isn't independent of that hybrid's."], "members": [{"member": "(001)-2×1, at the two atoms of one dimer (bare Ge and bare Ge)", "r²SCAN+rVV10": -0.03, "HSE06-D3(BJ)": -0.16, "rev-vdW-DF2": 0.07, "RPBE": 0.66, "ωB97M-V on a cluster": -0.04}, {"member": "(110), at two bonded surface atoms (bare Ge and bare Ge)", "r²SCAN+rVV10": 0.1, "HSE06-D3(BJ)": -0.05, "rev-vdW-DF2": 0.23, "RPBE": 0.94, "ωB97M-V on a cluster": 0.06}], "agreement": {"margin": 0.03, "all methods but RPBE and ωB97M-V on a cluster": {"on_each_member's_sign": {"agree": 0, "disagree": 2}, "on_each_pair's_order": {"agree": 1, "disagree": 0}}, "all methods": {"on_each_member's_sign": {"agree": 0, "disagree": 2}, "on_each_pair's_order": {"agree": 1, "disagree": 0}}, "HSE06-D3(BJ) against r²SCAN+rVV10": {"on_each_member's_sign": {"agree": 0, "disagree": 1, "too_close_to_tell": 1}, "on_each_pair's_order": {"agree": 1, "disagree": 0}, "mean_difference": -0.14, "mean_absolute_difference_as_percent_of_the_mean_size": 215.4, "mean_absolute_difference_in_changes_between_members_as_percent_of_their_mean_size": 15.4}, "rev-vdW-DF2 against r²SCAN+rVV10": {"on_each_member's_sign": {"agree": 1, "disagree": 0, "too_close_to_tell": 1}, "on_each_pair's_order": {"agree": 1, "disagree": 0}, "mean_difference": 0.115, "mean_absolute_difference_as_percent_of_the_mean_size": 176.9, "mean_absolute_difference_in_changes_between_members_as_percent_of_their_mean_size": 23.1}, "RPBE against r²SCAN+rVV10": {"on_each_member's_sign": {"agree": 1, "disagree": 0, "too_close_to_tell": 1}, "on_each_pair's_order": {"agree": 1, "disagree": 0}, "mean_difference": 0.765, "mean_absolute_difference_as_percent_of_the_mean_size": 1176.9, "mean_absolute_difference_in_changes_between_members_as_percent_of_their_mean_size": 115.4}, "ωB97M-V on a cluster against r²SCAN+rVV10": {"on_each_member's_sign": {"agree": 1, "disagree": 0, "too_close_to_tell": 1}, "on_each_pair's_order": {"agree": 1, "disagree": 0}, "mean_difference": -0.025, "mean_absolute_difference_as_percent_of_the_mean_size": 38.5, "mean_absolute_difference_in_changes_between_members_as_percent_of_their_mean_size": 23.1}}}, {"quantity": "the adsorption energy, in eV", "methods_and_checks": ["Plane-wave PAW DFT on slabs in the DFT code, with no zero-point terms. A learned potential proposed the structures, r²SCAN+rVV10 converged them, and any other method is a single point on those. This sort of step missed our check against measurements. Against 3 measured activation energies of hydrides' and HCl's sticking on Si(001) and Ge(001), with zero-point terms added and the lowest of our mechanisms for each, r²SCAN+rVV10 was off by 0.33 eV on average (98% of their mean size), and too low in each. On the same structures the error was 0.26 eV (77%) in HSE06-D3(BJ), 0.21 eV (62%) in rev-vdW-DF2, 0.19 eV (57%) in RPBE. An apparent activation energy of sticking is only a rough measure of the saddle's energy from the gas. RPBE has no dispersion term, so can put a state that dispersion binds, as it does a large adsorbed molecule, far too high. The methods' agreement is therefore also counted without it. A value “on a cluster” is a hybrid's on the slab, corrected to the named method on a cluster that is cut from it, and so isn't independent of that hybrid's."], "members": [{"member": "(001)-2×1, at the two atoms of one dimer (bare Ge and bare Ge)", "r²SCAN+rVV10": -0.38, "HSE06-D3(BJ)": -0.52, "rev-vdW-DF2": -0.35, "RPBE": 0.14, "ωB97M-V on a cluster": -0.51}, {"member": "(110), at two bonded surface atoms (bare Ge and bare Ge)", "r²SCAN+rVV10": -0.36, "HSE06-D3(BJ)": -0.52, "rev-vdW-DF2": -0.32, "RPBE": 0.24, "ωB97M-V on a cluster": -0.49}], "agreement": {"margin": 0.03, "all methods but RPBE and ωB97M-V on a cluster": {"on_each_member's_sign": {"agree": 2, "disagree": 0}, "on_each_pair's_order": {"agree": 0, "disagree": 0, "too_close_to_tell": 1}}, "all methods": {"on_each_member's_sign": {"agree": 0, "disagree": 2}, "on_each_pair's_order": {"agree": 0, "disagree": 0, "too_close_to_tell": 1}}, "HSE06-D3(BJ) against r²SCAN+rVV10": {"on_each_member's_sign": {"agree": 2, "disagree": 0}, "on_each_pair's_order": {"agree": 0, "disagree": 0, "too_close_to_tell": 1}, "mean_difference": -0.15, "mean_absolute_difference_as_percent_of_the_mean_size": 40.5, "mean_absolute_difference_in_changes_between_members_as_percent_of_their_mean_size": null}, "rev-vdW-DF2 against r²SCAN+rVV10": {"on_each_member's_sign": {"agree": 2, "disagree": 0}, "on_each_pair's_order": {"agree": 0, "disagree": 0, "too_close_to_tell": 1}, "mean_difference": 0.035, "mean_absolute_difference_as_percent_of_the_mean_size": 9.5, "mean_absolute_difference_in_changes_between_members_as_percent_of_their_mean_size": null}, "RPBE against r²SCAN+rVV10": {"on_each_member's_sign": {"agree": 0, "disagree": 2}, "on_each_pair's_order": {"agree": 0, "disagree": 0, "too_close_to_tell": 1}, "mean_difference": 0.56, "mean_absolute_difference_as_percent_of_the_mean_size": 151.4, "mean_absolute_difference_in_changes_between_members_as_percent_of_their_mean_size": null}, "ωB97M-V on a cluster against r²SCAN+rVV10": {"on_each_member's_sign": {"agree": 2, "disagree": 0}, "on_each_pair's_order": {"agree": 0, "disagree": 0, "too_close_to_tell": 1}, "mean_difference": -0.13, "mean_absolute_difference_as_percent_of_the_mean_size": 35.1, "mean_absolute_difference_in_changes_between_members_as_percent_of_their_mean_size": null}}}, {"quantity": "the reaction energy, in eV", "methods_and_checks": ["Plane-wave PAW DFT on slabs in the DFT code, with no zero-point terms. A learned potential proposed the structures, r²SCAN+rVV10 converged them, and any other method is a single point on those. This sort of step missed our check against measurements. Against 3 measured activation energies of hydrides' and HCl's sticking on Si(001) and Ge(001), with zero-point terms added and the lowest of our mechanisms for each, r²SCAN+rVV10 was off by 0.33 eV on average (98% of their mean size), and too low in each. On the same structures the error was 0.26 eV (77%) in HSE06-D3(BJ), 0.21 eV (62%) in rev-vdW-DF2, 0.19 eV (57%) in RPBE. An apparent activation energy of sticking is only a rough measure of the saddle's energy from the gas. RPBE has no dispersion term, so can put a state that dispersion binds, as it does a large adsorbed molecule, far too high. The methods' agreement is therefore also counted without it. A value “on a cluster” is a hybrid's on the slab, corrected to the named method on a cluster that is cut from it, and so isn't independent of that hybrid's."], "members": [{"member": "(001)-2×1, at the two atoms of one dimer (bare Ge and bare Ge)", "r²SCAN+rVV10": -1.7, "HSE06-D3(BJ)": -1.94, "rev-vdW-DF2": -1.39, "RPBE": -0.64}, {"member": "(110), at two bonded surface atoms (bare Ge and bare Ge)", "r²SCAN+rVV10": -1.59, "HSE06-D3(BJ)": -1.84, "rev-vdW-DF2": -1.24, "RPBE": -0.38, "ωB97M-V on a cluster": -1.75}], "agreement": {"margin": 0.03, "all methods but RPBE and ωB97M-V on a cluster": {"on_each_member's_sign": {"agree": 2, "disagree": 0}, "on_each_pair's_order": {"agree": 1, "disagree": 0}}, "all methods": {"on_each_member's_sign": {"agree": 2, "disagree": 0}, "on_each_pair's_order": {"agree": 1, "disagree": 0}}, "HSE06-D3(BJ) against r²SCAN+rVV10": {"on_each_member's_sign": {"agree": 2, "disagree": 0}, "on_each_pair's_order": {"agree": 1, "disagree": 0}, "mean_difference": -0.245, "mean_absolute_difference_as_percent_of_the_mean_size": 14.9, "mean_absolute_difference_in_changes_between_members_as_percent_of_their_mean_size": 9.1}, "rev-vdW-DF2 against r²SCAN+rVV10": {"on_each_member's_sign": {"agree": 2, "disagree": 0}, "on_each_pair's_order": {"agree": 1, "disagree": 0}, "mean_difference": 0.33, "mean_absolute_difference_as_percent_of_the_mean_size": 20.1, "mean_absolute_difference_in_changes_between_members_as_percent_of_their_mean_size": 36.4}, "RPBE against r²SCAN+rVV10": {"on_each_member's_sign": {"agree": 2, "disagree": 0}, "on_each_pair's_order": {"agree": 1, "disagree": 0}, "mean_difference": 1.14, "mean_absolute_difference_as_percent_of_the_mean_size": 69.0, "mean_absolute_difference_in_changes_between_members_as_percent_of_their_mean_size": 136.4}}}]}